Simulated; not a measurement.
{"formula": "CuSnGeTe3", "space_group": "P2_1/m", "property": "Bader charges", "method": {"name": "r²SCAN+rVV10, with Bader's analysis of the density", "program": "our DFT code", "known_error": "In our tests on over 100 crystals, our DFT code's and VASP's mean charges of an element differed by 0.01 e in the median, and by about 0.3 e at most, in perchlorates, where our DFT code's match a calculation with all the electrons."}, "notes": ["Sites are numbered by element in the order of the structure's list, and are given only where an element's atoms differ by 0.05 e or more.", "A Bader charge is not an oxidation state: in a salt it's usually smaller, and in an alloy it also counts how the atoms share the space.", "Our own script averages the atoms' charges, and gives any maximum of the density on a bond between two like atoms of a non-metal or metalloid to those atoms.", "Electrons between the atoms, as in an electride, count as an atom's unless the density has a maximum there.", "The values leave out spin–orbit coupling."], "structure": {"cell": {"a": 8.607, "b": 4.212, "c": 9.222, "beta": 103.43}, "sites": [["Cu", "2e", 0.0736, 0.25, 0.0314], ["Sn", "2e", 0.174, 0.25, 0.6909], ["Ge", "2e", 0.6586, 0.25, 0.6443], ["Te", "2e", 0.1075, 0.25, 0.3581], ["Te", "2e", 0.5659, 0.25, 0.3192], ["Te", "2e", 0.758, 0.25, 0.9677]], "relaxed_in": "r²SCAN+rVV10", "starting_structure": "a calculated one from the Alexandria database"}, "values": {"mean_charges_e": {"Cu": 0.17, "Sn": 0.67, "Ge": 0.44, "Te": -0.43}, "charges_of_unlike_sites_e": {"Te1": -0.52, "Te2": -0.45, "Te3": -0.3}, "mean_basin_volumes_Å3": {"Cu": 14.5, "Sn": 25.5, "Ge": 19.0, "Te": 34.5}}, "ground_state": {"method": "r²SCAN+rVV10", "program": "our DFT code", "energy_above_hull_meV_per_atom": 79, "magnetic_order": "none"}, "run_times": {"this_property": ["Our DFT code, r²SCAN+rVV10 single point with Bader charges (12 atoms, 294 k-points): 28 s on 16 vCPUs (Intel Xeon)."]}}